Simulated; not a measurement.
{"title": "SiH₃Cl(g) → SiH₃* + Cl*, at the two atoms of one dimer (bare Si and bare Si) on otherwise H-covered 3C-SiC(001)-2×1", "sort": "dissociative adsorption", "process": "epitaxy on 3C-SiC from the vapour, or its doping, pretreatment or contamination", "equation": "SiH₃Cl(g) → SiH₃* + Cl*", "surface": "H-covered 3C-SiC(001)-2×1: rows of dimers, eight to a cell, on the face that ends in Si. Each dangling bond bears H, except at the reacting site. The site is the two atoms of one dimer (Si and Si), which are bare. What it costs to uncover a site isn't counted. In the equation, * marks a group on the surface.", "molecules": ["chlorosilane"], "series": [{"series": "dissociative adsorption, as the crystal changes (reaction: SiH₃Cl(g) → SiH₃* + Cl*; face: (001)-2×1; cover of the other sites: H; site: the two atoms of one dimer)", "what_changes": "the crystal", "here": "3C-SiC, at the two atoms of one dimer (bare Si and bare Si)"}, {"series": "dissociative adsorption, as the reaction changes (crystal: 3C-SiC; face: (001)-2×1; cover of the other sites: H; at the two atoms of one dimer (bare Si and bare Si))", "what_changes": "the reaction", "here": "SiH₃Cl(g) → SiH₃* + Cl*"}], "method": {"slab": "The slab has 7 atomic layers, and was built at the bulk's r²SCAN+rVV10 lattice constants. Its lowest two layers are held, as is the underside's ending of H on dimers. The top's reconstruction and cover were chosen, and weren't tested against others. For this record DFT relaxed all but the 48 held atoms of the slab's 142 (Si₆₄C₄₈H₃₀), in a periodic cell of 12.31 by 12.31 Å at 90° (1.52 nm²) that is 25 Å high.", "dft": "Plane-wave PAW DFT in our DFT code, with a cutoff of 510 eV (around which the plane waves fade out), a 2×2 mesh of k-points shifted from Γ by 0.5 and 0.5 of a step, Gaussian smearing of 0.02 eV and a dipole correction. Each gas is one molecule in a box, at the same cutoff. Structures were converged on r²SCAN+rVV10's own forces, to 0.03 eV/Å unless a doubt says otherwise, by our optimiser, in which a learned potential only chooses the next point. Each energy is then a single point with a search for lower electronic states, magnetic ones included. The values in HSE06-D3(BJ), rev-vdW-DF2 and RPBE are such single points on r²SCAN+rVV10's structures, and not those methods' own minima or saddles. RPBE has no dispersion term, so can put a state that dispersion binds, as it does a large adsorbed molecule, far too high.", "search": "Paths were searched with the potential PET-MAD (PET-MAD-S 1.6, learned from r²SCAN without spin), with D3(BJ) added. From 2 choices of reacting atoms it relaxed 80 poses with the bonds half made, tried to climb from 2 of them to saddles, and drove the bonds from 10 other starts, and found 8 paths, repeats included. 2 of the lowest paths were then tried in DFT. The record gives one that runs downhill from the gas if there is one, and otherwise the lowest, preferring those without side reactions. A lower path, or another reaction altogether, may exist. Any barrier between the gas and the path's start wasn't searched for in DFT.", "zero_point_terms": "They are harmonic, from the vibrations of 13 atoms at and around the reacting bonds, with all the others held. Each is for r²SCAN+rVV10's own states, and needn't suit a method whose value is between others.", "warnings": "The optimiser's points go through the program's interface for dynamics, which can warn of a trajectory's energy whenever the search jumps to an unrelated structure. A real change of electronic state at a given structure shows against its single point, and is then listed as a doubt."}, "known_errors": ["This sort of step missed our check against measurements. Against 3 measured activation energies of hydrides' and HCl's sticking on Si(001) and Ge(001), with zero-point terms added and the lowest of our mechanisms for each, r²SCAN+rVV10 was off by 0.33 eV on average (98% of their mean size), and too low in each. On the same structures the error was 0.26 eV (77%) in HSE06-D3(BJ), 0.21 eV (62%) in rev-vdW-DF2, 0.19 eV (57%) in RPBE. An apparent activation energy of sticking is only a rough measure of the saddle's energy from the gas.", "In 94 random steps of this kind, a second search with two to four times the tries found a path more than 0.1 eV lower, or one with no barrier, in 6, where barriers averaged 1.0 eV. Six slower ones hadn't ended, and neither search can find a mechanism that wasn't among its routes.", "On our structures, mostly of non-metals, VASP's single points repeated 133 of r²SCAN+rVV10's barriers to 0.008 eV on average (1% of their mean size), and 159 reaction energies to 0.012 eV (1%). A finer k-mesh moved such values by under 0.01 eV on average (under 1%), and by 0.17 eV at most.", "Energies are electronic ones, extrapolated to no smearing, with no zero-point, thermal or entropy terms and no spin–orbit coupling. They hold for this slab and coverage, and the slab's size wasn't varied for this case."], "reacting_bonds": {"site_and_mechanism": "SiH₃ goes to a surface Si atom and Cl to the other", "bonds_to_form": ["Si143–Si11", "Cl144–Si12"], "bonds_to_break": ["Si143–Cl144"]}, "outcome": "No barrier was found along this path. DFT followed it downhill to the reacted state. It starts 0.28 eV below the reactants apart, with the gas's nearest atom 3.3 Å from one of the surface's. That took a rough scan of the bonds' lengths out of a shallow minimum, which rose by no more than 0.01 eV. The gas can also stay whole, as the adsorbed complex, and the barrier from that is unknown.", "values": [{"quantity": "barrier from the path's start to its end", "definition": "No saddle was found, in r²SCAN+rVV10. The other methods didn't test that.", "eV": {"r²SCAN+rVV10": 0.0}}, {"quantity": "adsorption energy", "definition": "The energy of the adsorbed complex less that of the reactants apart. It's negative where the gas binds, before it reacts. Only places near the reacting sites were searched.", "eV": {"r²SCAN+rVV10": -0.6, "HSE06-D3(BJ)": -0.83, "rev-vdW-DF2": -0.54, "RPBE": 0.12}, "agreement": "The slab's 3 methods with dispersion agree on the sign, and span 0.29 eV, or 48% of r²SCAN+rVV10's value. RPBE, without dispersion, has the opposite sign to r²SCAN+rVV10.", "zero_point_term_to_add_eV": {"r²SCAN+rVV10": 0.04}}, {"quantity": "reaction energy", "definition": "The energy of the path's end less that of the reactants apart. It's negative where the step releases energy. The product is the minimum in which this path ends, and may not be the lowest.", "eV": {"r²SCAN+rVV10": -3.1, "HSE06-D3(BJ)": -3.44, "rev-vdW-DF2": -2.81, "RPBE": -2.04}, "agreement": "The slab's 3 methods with dispersion agree on the sign, and span 0.63 eV, or 20% of r²SCAN+rVV10's value. RPBE, without dispersion, has the same sign as r²SCAN+rVV10.", "zero_point_term_to_add_eV": {"r²SCAN+rVV10": 0.07}}], "notes": ["HSE06-D3(BJ)'s values are less sure, since the program warned of the surface before the step (dispersion reference change)."], "states": {"about": "All of these are r²SCAN+rVV10's, unless a key names another method. An atom's number is its place in the cell, and a bonded neighbour is any atom within about 1.3 times the sum of the covalent radii, which at a saddle can be a mere contact. Energies count from the surface before the step, with any arriving gas far away. Stiff vibrations are the harmonic ones above 1300 cm⁻¹, of the atoms around the reacting bonds alone. Bader's charges are left out where their basins were doubtful, and on a slab with covalent bonds between like atoms, where their signs can mislead. Löwdin's are on another scale, and are too positive by the electrons that their orbitals miss, as their mean shows. A slab's gap and edges are those of the whole thin slab at its k-points, surface states and underside included, so they aren't the material's own. Those points omit Γ, so they can overstate even the slab's gap, and serve only to compare states. Where a molecule has no bound empty level, its LUMO is a state of its box. The dipole is the whole cell's, and is positive where its positive end is on top.", "in_order": [{"state": "the surface before the step", "is": "a minimum", "bonded_neighbours_Å": {"Si11": "C23 1.99, C27 1.99, Si12 2.37", "Si12": "C24 1.83, C28 1.83, Si11 2.37"}, "loewdin_charges_e": {"Si11": 0.19, "Si12": 0.81, "mean of all atoms": 0.04}, "gap_eV": {"r²SCAN+rVV10": 1.06, "HSE06-D3(BJ)": 1.6}, "band_edges_from_the_vacuum_eV": {"r²SCAN+rVV10": {"highest_filled": -4.86, "lowest_empty": -3.8}, "HSE06-D3(BJ)": {"highest_filled": -5.11, "lowest_empty": -3.51}}, "dipole_e_Å": 0.04}, {"state": "the arriving gas", "is": "a molecule of SiH₃Cl", "lengths_Å": {"Si143–Cl144": 2.05}, "stiff_vibrations_per_cm": [2246, 2255, 2256], "bonded_neighbours_Å": {"Si143": "H146 1.48, H145 1.48, H147 1.48, Cl144 2.05", "Cl144": "Si143 2.05"}, "loewdin_charges_e": {"Si143": 0.8, "Cl144": -0.26, "mean of all atoms": 0.06}, "homo_lumo_gap_eV": {"r²SCAN+rVV10": 7.31, "HSE06-D3(BJ)": 7.88}}, {"state": "the adsorbed complex", "is": "a minimum off the path, the lowest that was found with the gas whole, which may lie at another site", "energy_eV": -0.6, "lengths_Å": {"Si143–Cl144": 2.14, "Cl144–Si12": 2.43, "Si143–Si11": 3.45}, "stiff_vibrations_per_cm": [2215, 2289, 2320], "bonded_neighbours_Å": {"Si11": "C23 1.97, C27 1.97, Si12 2.36", "Si12": "C24 1.85, C28 1.85, Si11 2.36, Cl144 2.43", "Si143": "H146 1.47, H145 1.47, H147 1.48, Cl144 2.14", "Cl144": "Si143 2.14, Si12 2.43"}, "loewdin_charges_e": {"Si11": 0.13, "Si12": 0.77, "Si143": 0.75, "Cl144": -0.09, "mean of all atoms": 0.04}, "gap_eV": {"r²SCAN+rVV10": 1.61, "HSE06-D3(BJ)": 2.1}, "dipole_e_Å": 0.52}, {"state": "the path's start", "is": "no minimum, but the point from which DFT's free relaxation began, as the potential's search placed it", "energy_eV": -0.28, "lengths_Å": {"Si143–Si11": 4.56, "Cl144–Si12": 3.66, "Si143–Cl144": 2.07}}, {"state": "the path's end", "is": "a minimum", "energy_eV": -3.1, "lengths_Å": {"Si143–Si11": 2.37, "Cl144–Si12": 2.07, "Si143–Cl144": 3.88}, "stiff_vibrations_per_cm": [2217, 2226, 2231], "bonded_neighbours_Å": {"Si11": "C27 1.90, C23 1.90, Si12 2.37, Si143 2.37", "Si12": "C24 1.87, C28 1.87, Cl144 2.07, Si11 2.37", "Si143": "H145 1.48, H146 1.48, H147 1.48, Si11 2.37", "Cl144": "Si12 2.07"}, "loewdin_charges_e": {"Si11": 0.49, "Si12": 0.83, "Si143": 0.37, "Cl144": -0.23, "mean of all atoms": 0.04}, "gap_eV": {"r²SCAN+rVV10": 2.5, "HSE06-D3(BJ)": 3.04}, "dipole_e_Å": 0.01}]}, "structures": {"about": "Positions in Å of the reacting groups and the atoms that hold them, with the vacuum along +z. The slab is periodic in its plane, so two bonded atoms may be printed a cell apart. The minima and saddles are r²SCAN+rVV10's.", "the path's start": "Si11 6.32 6.16 14.01; Si12 8.64 6.16 13.54; C23 6.17 4.60 12.77; C24 9.23 4.60 12.77; C27 6.17 7.71 12.77; C28 9.23 7.71 12.77; Si143 7.61 5.95 18.38; Cl144 9.27 6.10 17.15; H145 6.79 7.16 18.22; H146 6.86 4.73 18.01; H147 8.11 5.84 19.77", "the path's end": "Si11 6.47 6.16 13.82; Si12 8.83 6.16 13.77; C23 6.16 4.60 12.77; C24 9.22 4.61 12.78; C27 6.16 7.71 12.77; C28 9.22 7.70 12.78; Si143 5.72 6.17 16.08; Cl144 9.58 6.15 15.70; H145 4.91 7.36 16.39; H146 4.95 4.95 16.41; H147 6.93 6.19 16.95"}, "run_times": ["relaxations with the learned potential PET-MAD and D3(BJ) (142 atoms): 204 s on 8 vCPUs (AMD EPYC).", "search for the step's paths with the learned potential PET-MAD and D3(BJ) (147 atoms): 3,430 s on 16 vCPUs (Intel Xeon).", "r²SCAN+rVV10 relaxation in our DFT code, with the learned potential PET-MAD choosing the steps, 4 runs (142 to 147 atoms): 112 to 525 s each on 16 vCPUs (AMD EPYC, Intel Xeon).", "r²SCAN+rVV10 single point in our DFT code, with a search for lower electronic states, 6 runs (142 to 147 atoms): 132 to 403 s each on 16 vCPUs (AMD EPYC, AMD EPYC 9755, Intel Xeon).", "r²SCAN+rVV10 relaxation of a molecule in our DFT code, with the learned potential PET-MAD choosing the steps (5 atoms): 15 s on 8 vCPUs (AMD EPYC).", "r²SCAN+rVV10 single point of a molecule in our DFT code, with a search for lower electronic states (5 atoms): 17 s on 8 vCPUs (AMD EPYC).", "r²SCAN+rVV10 search for saddles and their ends in our DFT code, with the learned potential PET-MAD choosing the steps (147 atoms): 3,676 s on 16 vCPUs (AMD EPYC).", "rev-vdW-DF2 single point of a molecule in our DFT code, with a search for lower electronic states (5 atoms): 19 s on 8 vCPUs (AMD EPYC).", "RPBE single point of a molecule in our DFT code, with a search for lower electronic states (5 atoms): 10 s on 8 vCPUs (AMD EPYC).", "HSE06-D3(BJ) single point of a molecule in our DFT code, with a search for lower electronic states (5 atoms): 18 s on 8 vCPUs (AMD EPYC).", "rev-vdW-DF2 single point in our DFT code, with a search for lower electronic states (142 atoms): 104 s on 16 vCPUs (AMD EPYC).", "RPBE single point in our DFT code, with a search for lower electronic states (142 atoms): 100 s on 16 vCPUs (AMD EPYC).", "HSE06-D3(BJ) single point in our DFT code, with a search for lower electronic states (142 atoms): 22 s on one H100.", "rev-vdW-DF2 single points on 2 structures in our DFT code, with a search for lower electronic states (147 atoms): 220 s on 16 vCPUs (Intel Xeon).", "RPBE single points on 2 structures in our DFT code, with a search for lower electronic states (147 atoms): 214 s on 16 vCPUs (Intel Xeon).", "HSE06-D3(BJ) single points on 2 structures in our DFT code, with a search for lower electronic states (147 atoms): 38 s on one H100.", "r²SCAN+rVV10 force constants by finite differences in our DFT code, 3 runs (142 to 147 atoms): 670 to 2,421 s each on 16 vCPUs (AMD EPYC, Intel Xeon).", "r²SCAN+rVV10 force constants by finite differences in our DFT code (5 atoms): 81 s on 8 vCPUs (AMD EPYC)."]}